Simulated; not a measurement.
{"formula": "Ca5(AsO4)3(O2)", "space_group": "P6_3/m", "property": "band gap", "method": {"name": "HSE06, without phonons or spin–orbit coupling", "program": "The DFT code, with its own PAW data", "known_error": "We have no test on such magnets, and in our tests on 44 magnetic insulators of 3d metals HSE06 missed the measured gap by 0.7 eV on average."}, "notes": ["The remaining notes are on the crystal's structure and ground state.", "r²SCAN can give a metal moments that are too large, or that the real one lacks, and can choose the wrong order."], "caution": "The crystal's structure or ground state is in some doubt; see the notes after the results.", "structure": {"cell": {"a": 9.819, "c": 6.92}, "sites": [["Ca", "4f", "1/3", "2/3", 0.0029], ["Ca", "6h", 0.2518, 0.0109, 0.25], ["As", "6h", 0.4043, 0.3753, 0.25], ["O", "4e", 0, 0, 0.0949], ["O", "6h", 0.1651, 0.6648, 0.25], ["O", "6h", 0.5294, 0.1334, 0.25], ["O", "12i", 0.0901, 0.3445, 0.5562]], "relaxed_in": "r²SCAN", "starting_structure": "a calculated one from the Alexandria database"}, "values": {"band_gap_eV": 2.34, "gap_type": null, "least_direct_gap_eV": null, "sizes_of_the_largest_moments_within_atomic_spheres_μB": {"O": 0.35}}, "ground_state": {"method": "r²SCAN", "program": "dft", "energy_above_hull_meV_per_atom": 0, "band_gap_eV": 0.0, "magnetic_order": "ferromagnetic", "kind_of_order_is_decided_in_this_method": false}, "notes_on_the_results": {"notes": ["By itself the majority spin has a gap of 5.13 eV, and the minority spin one of 2.34.", "The band edges were sought over the whole zone, but the least direct gap wasn't.", "HSE06's state is the lowest that the DFT code found in a search among other orbitals, spin states and valences, in the ground state's cell and magnetic order.", "It lies 11 meV per atom below the state that HSE06 reaches without a search, which has no gap.", "Its electrons have less symmetry than the structure, which wasn't relaxed in that state.", "A distortion would probably widen the gap.", "The search can miss a lower state, and doesn't try orders of the charges or orbitals that need a larger cell.", "The gap is from a k-mesh of 36 points, and changes by under 1% on one of 96.", "The structure was relaxed as a metal's, since r²SCAN leaves it no gap.", "The remaining notes are on the crystal's structure and ground state.", "The magnetic order is undecided, since the lowest states are too close to rank with confidence.", "The crystal's O₂ or O₃ groups have unpaired electrons, which r²SCAN spreads into a band. The superoxides of K, Rb and Cs are really insulators (Kováčik et al., 2012, arXiv:1206.1423), and this crystal may well be one too."]}, "run_times": {"this_property": ["HSE06 single point (44 atoms, 36 k-points, spin-polarised): 3.2 min on 16 vCPUs (Intel Xeon).", "HSE06 search for a lower state of the electrons (44 atoms, 36 k-points, spin-polarised): 16 min on 16 vCPUs (Intel Xeon).", "HSE06 single point with a search for the band edges (44 atoms, 36 k-points, spin-polarised): 4.2 min on 16 vCPUs (Intel Xeon).", "HSE06 single point with a search for the band edges, on a denser k-mesh (44 atoms, 96 k-points, spin-polarised): 21 min on 16 vCPUs (Intel Xeon).", "Together these used 12 vCPU-hours."]}}